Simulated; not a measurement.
{"fragment": "CH2CN", "formula": "C2H2N", "covered_by": "Si*, 15 in the cell, or 13.0 a nm²", "face": "NiSi(111)", "about": "Part of a network of reactions for the thermal atomic layer deposition of NiSi on itself. The slab was cut from the crystal at rev-vdW-DF2's lattice (a = 5.156, b = 3.364, c = 5.600 Å), and is 8.2 Å thick, with its lowest 57% of atoms held and Ni and Si outermost. In rev-vdW-DF2 it had the lowest surface energy, by only 1 to 3%, of 39 endings of 9 low-index faces that aren't polar, each in its smallest cell, at chemical potentials midway between those of the film's equilibria with its two neighbouring solids. In rev-vdW-DF2's tests of this slab with Cl, CO and an adatom, a finer k-mesh than the energies' moved an energy of adsorption by up to 0.01 eV (0.8%), a wider cell (where the site was the same) by 0.009 eV (0.7%), and more held layers by 0.03 eV (2.3%), where the percentages are of those energies' mean size.", "method": "Plane-wave PAW DFT in our DFT code. rev-vdW-DF2 made the structures and vibrations, from starts that learned potentials proposed, and r²SCAN+rVV10, optB88-vdW and RPBE are single points on those structures. optB88-vdW is close kin to rev-vdW-DF2, so their agreement shows little. RPBE has no dispersion, so it binds large fragments too weakly, to the slab and to each other. A star marks what is adsorbed. Energies are electronic, with no zero-point energy unless they say so. PET-MAD ran with D3 dispersion. The slab is Ni42Si48, with its lowest 51 atoms held, in a cell of 1.16 nm² by 27.5 Å, with a dipole correction. Its k-mesh is 2×2 shifted for structures and 3×3 shifted for energies, which are extrapolated from a Gaussian smearing of 0.2 eV. Each energy had a search for lower electronic states. rev-vdW-DF2's also tested for a magnet, and the other methods have spin only where it found one. In a bond or a structure the slab's atoms are marked (s) and the layer's (l), and z is from the slab's highest atom under the layer alone. Atoms count as bonded within 1.22 times the sum of their covalent radii plus 0.1 Å, and hollows of different stacking aren't told apart. Wavenumbers are with the slab held still, so by the reduced mass the stretch of a bond to one of its atoms is too low, by up to about half where that atom is much the lighter. The layer is held still too, so the stretch of a heavy atom's bond to one of its light atoms can be several times too low. The layer serves as the surface. Its atoms stay near their places in the lowest arrangement found in which all touch the slab, and none of the slab's moves by over about 1.8 Å. Each energy is taken against that layer alone. Whatever the equation names is added to the whole layer. Whether such a layer would form, or last at a process's temperature, isn't tested here.", "the_layer_alone_in_rev-vdW-DF2": {"copies_by_their_bonds": {"Si to 2 Si": 6, "Si to 2 Ni and 1 Si": 3, "Si to 1 Ni and 2 Si": 3, "Si to 1 Ni and 1 Si": 3}, "contacts_of_bonding_length_between_copies": {"Si–Si": 21}}, "known_errors": ["Against 9 binding energies of H, O and small molecules on Ru, Rh and Ir, derived from measurements, the mean absolute error was 0.33 eV (29% of the mean size) in rev-vdW-DF2, 0.49 (43%) in r²SCAN+rVV10, 0.33 (29%) in optB88-vdW and 0.29 (25%) in RPBE. In rev-vdW-DF2, all of them were too strong. RPBE's error is mostly that of NH₃ and two alkanes, which it binds too weakly or not at all. In rev-vdW-DF2, 7 differences between them of over 0.2 eV (0.61 on average) were 25% off, and 100% had the right sign. So rev-vdW-DF2 missed our pass mark (0.2 eV and 25%, with differences under 50% off and 85% right in sign). Trends between faces are barely tested. No measured case had a halogen, a precursor or a large ligand, or was on Mo or a compound.", "That check is of clean faces. Among spectators only two values were checked, water's binding among O on Ru and CO's barrier to burning among O on Rh (with 0.44 of a layer, against the measured 0.5), and the mean absolute error was 0.18 eV (20% of the mean size) in rev-vdW-DF2, 0.33 (37%) in r²SCAN+rVV10, 0.18 (21%) in optB88-vdW and 0.27 (30%) in RPBE. These are too few for a pass.", "A lower arrangement may exist. A fragment that is no step's reactant has seldom had such a start.", "Of 161 random states and tops on covered faces, a search twice as long from another seed found one lower by over 0.1 eV for 29 (18%), by 1.12 eV at most, and only a higher one for 25. It found one for 1 of the 2 that had none.", "In 14 random cases with no spin in the narrower cells, VASP's r²SCAN+rVV10 gave the saddles' heights over their two ends within 0.008 eV of this program's on average (1.0% of their mean size), and 0.04 eV at worst."], "search": "The learned potential PET-MAD relaxed 112 starts, and then 64 changes to the lowest. Another learned potential relaxed the lowest again, with more starts. DFT relaxed 2 of the proposed structures.", "reaction": "2 CH4(g) + NH3(g) → CH2CN* + 4.5 H2(g)", "its_energy_eV": {"covered": {"rev-vdW-DF2": 2.22, "r²SCAN+rVV10": 2.56, "optB88-vdW": 2.05, "RPBE": 3.18, "range": "1.13 eV, 45% of their mean size (0.51 eV without RPBE)", "signs": "agree"}, "clean": {"rev-vdW-DF2": 2.0, "r²SCAN+rVV10": 2.19, "optB88-vdW": 1.97, "RPBE": 3.11}}, "rise_from_the_clean_face_eV": {"rev-vdW-DF2": 0.22, "r²SCAN+rVV10": 0.37, "optB88-vdW": 0.09, "RPBE": 0.06, "range": "0.31 eV, 168% of their mean size (0.28 eV without RPBE)", "signs": "agree"}, "in_rev-vdW-DF2": {"bonded": "C to 1 Si; N to 2 Si", "bonded_on_the_clean_face": "C to 1 Ni; C to 1 Ni and 1 Si; N to 2 Si", "bonds_to_the_slab_Å": {"C4–Si(l)": [1.93], "N5–Si(l)": [1.78, 1.78]}, "own_bonds_Å": {"C1–H2": 1.09, "C1–H3": 1.09, "C1–C4": 1.34, "C4–N5": 1.44}, "bader_charge_e": -2.13, "bader_charges_e": {"C1": -0.04, "H2": 0.04, "H3": 0.03, "C4": -0.32, "N5": -1.84}, "work_function_eV": {"the_layer_alone": 4.43, "with_it": 4.25}, "structure_Å": "C1 0.00 0.00 4.39; H2 0.90 0.11 5.00; H3 -0.94 0.39 4.79; C4 0.05 -0.58 3.18; N5 1.29 -1.03 2.62; Si(l) -1.43 -0.72 1.96; Si(l) 1.59 -2.54 1.72; Si(l) 2.31 0.06 1.64"}, "run_times": ["a search for a fragment's layers with the learned potential PET-MAD (111 atoms): 1,681 s on 16 vCPUs (AMD EPYC).", "anneals by molecular dynamics, and relaxations with a learned potential, and not DFT (105 atoms): 44 s on one shared H100.", "relaxations with a learned potential, and not DFT, 2 runs (105 to 110 atoms): 4 to 16 s each on one shared H100.", "rev-vdW-DF2 relaxation of a slab in our DFT code, 6 runs (105 to 110 atoms): 53 to 563 s each on 16 vCPUs (AMD EPYC, Intel Xeon).", "rev-vdW-DF2 single point on a slab in our DFT code, with a search for lower electronic states, 4 runs (105 to 110 atoms): 46 to 740 s each on 16 vCPUs (AMD EPYC, Intel Xeon).", "a search for a fragment's poses with the learned potential PET-MAD (110 atoms): 609 s on 16 vCPUs (AMD EPYC).", "r²SCAN+rVV10 single point on a slab in our DFT code, with a search for lower electronic states, 2 runs (105 to 110 atoms): 210 to 355 s each on 16 vCPUs (AMD EPYC, Intel Xeon).", "optB88-vdW single point on a slab in our DFT code, with a search for lower electronic states, 2 runs (105 to 110 atoms): 111 to 134 s each on 16 vCPUs (AMD EPYC, Intel Xeon).", "RPBE single point on a slab in our DFT code, with a search for lower electronic states, 2 runs (105 to 110 atoms): 66 to 153 s each on 16 vCPUs (Intel Xeon).", "rev-vdW-DF2 force constants of an adsorbate by finite differences in our DFT code (110 atoms): 570 s on 16 vCPUs (AMD EPYC)."]}